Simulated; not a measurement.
{"material": "amorphous Hf₈₂La₉Sc₉ oxide", "family": "amorphous high-κ oxides", "design": {"base": "Hf", "second": "Sc", "second_percent": 9, "third": "La", "third_percent": 9, "fourth": null, "fourth_percent": 0, "nitrogen": 0}, "nominal_atomic_percent": {"Hf": 28.18, "La": 3.09, "O": 65.64, "Sc": 3.09}, "method": "One cell of this glass, which learned potentials quenched from the melt and DFT then relaxed. One cell's values scatter about the glass's. Springs kept the hot anions from pairing. So fast a quench leaves more disorder than a real glass has, and the composition may really crystallise or unmix. VASP then calculated the cells in r²SCAN+rVV10 at one k-point, without spin. A cell counts as relaxed if no force is over 0.15 eV/Å. A learned potential proposes how the ions follow a strain or a field, and directions in which it slides are pinned. That can leave one cell's modulus a fifth too high. The moduli are Voigt's averages, an upper bound. Neighbours are counted within 1.32 times the cation's usual distance to its three nearest anions, and their means are over the cations. The mean bond length averages each kind of bond's median. The formation energy is from the elements' crystals and molecules, whose runs had their own cutoff and k-meshes, with no correction. The electrons' responses are plain r²SCAN's. The spectrum is of independent electrons on a finer mesh, with the empty bands raised by HSE06's shift. Tauc's line is fitted where α is 30,000 to 200,000 per cm, and no gap is given where it ends well below the cells' lowest transitions. The index is at 633 nm, from ε∞ in a finite field, with that spectrum's dispersion.", "check_against_measurements": {"summary": "Against measurements on dense films and bulk glasses of oxides and oxynitrides, this method's mean error, and its root-mean-square error in a change, were: density 1% low and 5% (45 cases); Young's modulus 18% low and 21% (29 cases); index 1% high and 3% (34 cases); dielectric constant κ 3% low and 37% (76 cases); Tauc gap 13% low and 23% (31 cases, and 1 with no value). Over amorphous materials of all sorts, they were 1% high and 2% for 50 bond lengths, and 1% high and 13% for 53 coordination numbers. No formation energy or thermal conductivity was compared.", "properties": {"density": {"bar": "met", "least_change_taken_as_resolved": "12%"}, "Young's modulus": {"bar": "missed, with an error in a change of 21% (23% among films), against a bar of 11% and 64% for predicting no change", "least_change_taken_as_resolved": "26%"}, "refractive index": {"bar": "missed, with an error in a change of 4.1% among films, against a bar of 3.5% and 19% for predicting no change", "least_change_taken_as_resolved": "7%"}, "dielectric constant κ": {"bar": "missed, with an error in a change of 37% (45% among films), against a bar of 15% and 90% for predicting no change", "least_change_taken_as_resolved": "57%"}, "Tauc gap": {"bar": "missed, with an error in a change of 23%, against a bar of 9% and 39% for predicting no change", "least_change_taken_as_resolved": "26%"}, "mean bond length": {"bar": "missed, with an error in a change of 2.7% among films, against a bar of 2% and 22% for predicting no change", "least_change_taken_as_resolved": "4%"}, "mean coordination number": {"bar": "missed, with an error in a change of 13% (15% among films), against a bar of 10% and 69% for predicting no change", "least_change_taken_as_resolved": "17%"}}}, "atoms_in_the_cell": {"Hf": 28, "La": 3, "O": 65, "Sc": 3}, "density_g_per_cm3": 8.847, "youngs_modulus_gpa": 135.075, "mean_coordination": 6.441, "mean_bond_length_angstrom": 2.152, "formation_energy_ev_per_atom": -3.76, "static_dielectric_constant": 21.104, "refractive_index": 2.098, "tauc_gap_ev": 5.52, "bulk_modulus_gpa": 131.53, "shear_modulus_gpa": 50.824, "electronic_dielectric_constant": 4.275, "hse06_gap_between_levels_at_gamma_ev": 5.232, "failures": [], "structure_from_the_learned_potential": {"cubic_cell_side_angstrom": 10.761, "positions_angstrom": {"Hf": [[5.589, 0.031, 3.22], [8.443, 7.533, 10.149], [4.395, 3.332, 4.3], [4.689, 0.351, 6.19], [0.282, 5.161, 10.49], [8.859, 1.658, 2.816], [2.828, 5.078, 1.878], [1.076, 7.96, 2.504], [5.485, 5.345, 9.76], [8.42, 5.94, 7.47], [5.602, 3.35, 1.329], [4.786, 1.949, 9.251], [8.413, 8.392, 2.545], [2.7, 7.56, 10.406], [7.238, 2.559, 6.098], [1.584, 10.512, 8.122], [5.241, 5.622, 6.276], [8.53, 5.044, 2.016], [0.447, 7.359, 7.843], [3.485, 10.676, 0.678], [2.109, 1.458, 3.22], [5.687, 6.817, 2.312], [10.367, 9.098, 4.917], [0.234, 5.59, 4.678], [10.391, 1.947, 5.774], [6.966, 10.123, 0.012], [1.641, 2.242, 10.241], [6.267, 8.34, 5.219]], "La": [[8.809, 2.647, 9.546], [8.354, 10.181, 7.585], [2.157, 4.314, 7.411]], "O": [[4.661, 9.661, 4.759], [6.935, 8.783, 9.288], [0.312, 0.641, 9.581], [9.375, 6.816, 1.097], [9.262, 8.18, 8.332], [7.272, 6.144, 9.193], [0.427, 3.89, 5.789], [1.435, 8.633, 9.1], [10.235, 7.312, 3.661], [4.475, 7.515, 6.657], [6.35, 0.965, 5.013], [1.135, 1.292, 6.928], [8.65, 2.581, 4.685], [5.477, 0.113, 9.436], [5.33, 2.117, 2.916], [8.053, 0.578, 9.63], [3.484, 0.046, 2.752], [1.938, 6.221, 3.556], [4.769, 4.733, 2.773], [7.637, 3.128, 2.048], [4.114, 4.612, 0.327], [5.438, 10.459, 1.254], [5.56, 1.878, 7.301], [6.523, 5.339, 0.987], [10.318, 9.514, 2.691], [6.171, 9.654, 6.844], [10.021, 4.635, 3.241], [8.849, 1.751, 7.207], [6.992, 6.725, 6.321], [7.703, 0.066, 2.503], [3.463, 10.094, 7.407], [3.044, 2.968, 8.949], [8.316, 8.72, 4.777], [4.219, 1.951, 0.509], [3.906, 9.114, 10.261], [9.766, 1.505, 1.087], [2.645, 3.358, 3.111], [6.339, 8.743, 3.181], [6.961, 8.02, 0.961], [4.907, 4.69, 7.963], [7.611, 6.507, 3.115], [6.087, 4.009, 5.234], [0.211, 1.578, 3.771], [0.383, 3.5, 9.211], [2.816, 0.64, 9.579], [9.892, 6.036, 9.009], [1.655, 6.608, 6.292], [1.684, 6.085, 9.102], [1.388, 6.461, 0.971], [8.987, 9.33, 0.395], [4.397, 6.947, 9.4], [1.745, 9.156, 0.987], [3.471, 1.616, 4.999], [1.564, 3.899, 0.739], [3.791, 7.029, 1.535], [1.673, 1.078, 1.249], [9.665, 0.072, 5.399], [6.223, 3.199, 10.046], [7.907, 4.095, 7.35], [9.337, 4.338, 0.309], [1.683, 8.809, 4.233], [0.447, 9.176, 6.793], [9.921, 6.488, 6.235], [4.998, 6.867, 4.327], [3.564, 4.743, 5.528]], "Sc": [[3.056, 7.523, 5.113], [10.657, 10.544, 0.677], [4.971, 8.849, 8.501]]}}, "structure_relaxed_by_dft": {"cubic_cell_side_angstrom": 10.734, "positions_angstrom": {"Hf": [[5.562, 0.016, 3.21], [8.432, 7.508, 10.125], [4.37, 3.322, 4.283], [4.672, 0.338, 6.17], [0.287, 5.148, 10.458], [8.852, 1.633, 2.812], [2.809, 5.052, 1.881], [1.084, 7.942, 2.492], [5.478, 5.321, 9.736], [8.401, 5.937, 7.451], [5.591, 3.336, 1.331], [4.768, 1.936, 9.223], [8.392, 8.375, 2.537], [2.708, 7.528, 10.377], [7.211, 2.555, 6.074], [1.58, 10.484, 8.104], [5.23, 5.595, 6.26], [8.496, 5.024, 2.017], [0.456, 7.348, 7.82], [3.468, 10.644, 0.678], [2.097, 1.433, 3.222], [5.669, 6.801, 2.311], [10.345, 9.075, 4.904], [0.238, 5.587, 4.662], [10.357, 1.953, 5.76], [6.953, 10.091, 0.024], [1.632, 2.24, 10.219], [6.259, 8.31, 5.21]], "La": [[8.78, 2.65, 9.516], [8.32, 10.158, 7.564], [2.146, 4.291, 7.388]], "O": [[4.631, 9.617, 4.748], [6.925, 8.752, 9.263], [0.323, 0.638, 9.556], [9.346, 6.808, 1.12], [9.23, 8.15, 8.292], [7.259, 6.123, 9.176], [0.414, 3.887, 5.774], [1.426, 8.614, 9.094], [10.213, 7.302, 3.655], [4.465, 7.493, 6.648], [6.34, 0.947, 4.99], [1.136, 1.301, 6.907], [8.619, 2.583, 4.66], [5.48, 0.106, 9.402], [5.308, 2.105, 2.913], [8.05, 0.571, 9.621], [3.477, 0.029, 2.752], [1.939, 6.208, 3.543], [4.749, 4.717, 2.765], [7.616, 3.101, 2.038], [4.093, 4.621, 0.328], [5.419, 10.455, 1.24], [5.538, 1.877, 7.27], [6.507, 5.325, 0.992], [10.298, 9.497, 2.679], [6.149, 9.627, 6.826], [10.005, 4.622, 3.225], [8.827, 1.758, 7.183], [6.975, 6.704, 6.307], [7.693, 0.039, 2.457], [3.453, 10.065, 7.393], [3.028, 2.962, 8.933], [8.286, 8.698, 4.778], [4.205, 1.956, 0.506], [3.901, 9.09, 10.231], [9.767, 1.514, 1.082], [2.623, 3.336, 3.098], [6.316, 8.719, 3.172], [6.945, 8.001, 0.959], [4.882, 4.666, 7.943], [7.583, 6.489, 3.121], [6.067, 3.997, 5.206], [0.196, 1.564, 3.758], [0.374, 3.493, 9.182], [2.827, 0.642, 9.552], [9.876, 6.035, 8.988], [1.647, 6.607, 6.266], [1.69, 6.067, 9.074], [1.378, 6.447, 0.966], [8.974, 9.299, 0.386], [4.402, 6.93, 9.372], [1.744, 9.144, 0.98], [3.453, 1.602, 4.985], [1.55, 3.884, 0.742], [3.766, 7.032, 1.548], [1.676, 1.078, 1.252], [9.63, 0.075, 5.374], [6.207, 3.191, 10.019], [7.868, 4.093, 7.328], [9.302, 4.35, 0.3], [1.677, 8.798, 4.232], [0.441, 9.175, 6.793], [9.898, 6.484, 6.212], [4.991, 6.839, 4.322], [3.546, 4.742, 5.504]], "Sc": [[3.065, 7.514, 5.098], [10.637, 10.508, 0.67], [4.966, 8.827, 8.483]]}}, "run_times": ["melt and quench on the learned potential PET-MAD-S 1.6 (with VASP's single points, to correct its pressure), 6 runs (99 atoms): 7,396 to 13,475 s each on 4 vCPUs (AMD EPYC).", "r²SCAN+rVV10 relaxation in VASP, 6 runs (99 atoms): 337 to 2,675 s each on 16 vCPUs (AMD EPYC, Intel Xeon).", "r²SCAN response to a field in VASP, 4 runs (99 atoms): 1,622 to 4,095 s each on 16 vCPUs (AMD EPYC, Intel Xeon).", "r²SCAN+rVV10 force constants in VASP, 4 runs (99 atoms): 887 to 1,207 s each on 16 vCPUs (AMD EPYC).", "r²SCAN+rVV10 elastic constants in VASP, 6 runs (99 atoms): 1,161 to 3,450 s each on 16 vCPUs (AMD EPYC, Intel Xeon).", "HSE06 levels in VASP, 4 runs (99 atoms): 214 to 532 s each on 16 vCPUs (AMD EPYC, Intel Xeon).", "r²SCAN optical spectrum in VASP, 4 runs (99 atoms): 625 to 969 s each on 16 vCPUs (AMD EPYC, Intel Xeon)."]}